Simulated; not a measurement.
{"series": "cyclo[CH(O)CHCHCHCHCH]* → cyclo[CCH(O)CHCHCHCH]* + H*, on the clean faces of conductors", "what_changes": "the face", "about": "These values are gathered from the members' own records, and the series may have further members that aren't given here. A pair of members is compared in the methods that have both. The methods disagree on it if two put it in opposite orders, each by more than any stated margin, and it's otherwise too close to tell if one is within that margin. Signs are counted likewise. A percentage is null where the mean size is within the margin. Agreement between methods doesn't show that they're right.", "quantities": [{"quantity": "the reaction's energy, in eV", "methods_and_checks": ["Plane-wave PAW DFT. rev-vdW-DF2 made the structures and vibrations, from starts that learned potentials proposed, and r²SCAN+rVV10, optB88-vdW and RPBE are single points on those structures. optB88-vdW is close kin to rev-vdW-DF2, so their agreement shows little, and RPBE has no dispersion, so it binds large fragments too weakly. A star marks what is adsorbed. Each fragment is alone in its cell on a clean face, where a film that grows is crowded and rough. Energies are electronic, with no zero-point energy unless they say so. Against 9 binding energies of H, O and small molecules on Ru, Rh and Ir, derived from measurements, the mean absolute error was 0.33 eV (29% of the mean size) in rev-vdW-DF2, 0.49 (43%) in r²SCAN+rVV10, 0.33 (29%) in optB88-vdW and 0.29 (25%) in RPBE. In rev-vdW-DF2, all of them were too strong. RPBE's error is mostly that of NH₃ and two alkanes, which it binds too weakly or not at all. In rev-vdW-DF2, 7 differences between them of over 0.2 eV (0.61 on average) were 25% off, and 100% had the right sign. So rev-vdW-DF2 missed our pass mark (0.2 eV and 25%, with differences under 50% off and 85% right in sign). Trends between faces are barely tested. No measured case had a halogen, a precursor or a large ligand, or was on Mo or a compound."], "members": [{"member": "Mo(111)", "rev-vdW-DF2": -0.24, "r²SCAN+rVV10": -0.31, "optB88-vdW": -0.2, "RPBE": -0.17}, {"member": "Ru(10-11)", "rev-vdW-DF2": 0.06, "r²SCAN+rVV10": 0.05, "optB88-vdW": 0.13, "RPBE": 0.09}], "agreement": {"margin": 0.05, "all methods but RPBE": {"on_each_member's_sign": {"agree": 1, "disagree": 0, "too_close_to_tell": 1}, "on_each_pair's_order": {"agree": 1, "disagree": 0}}, "all methods": {"on_each_member's_sign": {"agree": 1, "disagree": 0, "too_close_to_tell": 1}, "on_each_pair's_order": {"agree": 1, "disagree": 0}}, "r²SCAN+rVV10 against rev-vdW-DF2": {"on_each_member's_sign": {"agree": 1, "disagree": 0, "too_close_to_tell": 1}, "on_each_pair's_order": {"agree": 1, "disagree": 0}, "mean_difference": -0.04, "mean_absolute_difference_as_percent_of_the_mean_size": 26.7, "mean_absolute_difference_in_changes_between_members_as_percent_of_their_mean_size": 20.0}, "optB88-vdW against rev-vdW-DF2": {"on_each_member's_sign": {"agree": 2, "disagree": 0}, "on_each_pair's_order": {"agree": 1, "disagree": 0}, "mean_difference": 0.055, "mean_absolute_difference_as_percent_of_the_mean_size": 36.7, "mean_absolute_difference_in_changes_between_members_as_percent_of_their_mean_size": 10.0}, "RPBE against rev-vdW-DF2": {"on_each_member's_sign": {"agree": 2, "disagree": 0}, "on_each_pair's_order": {"agree": 1, "disagree": 0}, "mean_difference": 0.05, "mean_absolute_difference_as_percent_of_the_mean_size": 33.3, "mean_absolute_difference_in_changes_between_members_as_percent_of_their_mean_size": 13.3}}}, {"quantity": "the barrier, as the rise from the reactants to the highest of them, the top and the products, in eV", "methods_and_checks": ["Plane-wave PAW DFT. rev-vdW-DF2 made the structures and vibrations, from starts that learned potentials proposed, and r²SCAN+rVV10, optB88-vdW and RPBE are single points on those structures. optB88-vdW is close kin to rev-vdW-DF2, so their agreement shows little, and RPBE has no dispersion, so it binds large fragments too weakly. A star marks what is adsorbed. Each fragment is alone in its cell on a clean face, where a film that grows is crowded and rough. Energies are electronic, with no zero-point energy unless they say so. Against 15 barriers of small molecules on Ru, Rh, Ir and NiAl, derived from measurements (three are those of functionals that match molecular beams, one of them RPBE), the mean absolute error was 0.41 eV (46% of the mean size) in rev-vdW-DF2, 0.50 (55%) in r²SCAN+rVV10, 0.35 (39%) in optB88-vdW and 0.16 (18%) in RPBE. On average rev-vdW-DF2 put the 7 from the gas 0.56 eV (77%) too low, the 5 splittings on the surface 0.29 eV (31%) too low and the 3 recombinations 0.28 eV (22%) too high. In rev-vdW-DF2, 29 differences between them of over 0.2 eV (0.87 on average) were 58% off, and 86% had the right sign. So rev-vdW-DF2 missed our pass mark (0.2 eV and 25%, with differences under 50% off and 85% right in sign). RPBE met it. Trends between faces are barely tested. No measured case had a halogen, a precursor or a large ligand, or was on Mo or a silicide."], "members": [{"member": "Mo(111)", "rev-vdW-DF2": 0.69, "r²SCAN+rVV10": 0.73, "optB88-vdW": 0.74, "RPBE": 0.8}, {"member": "Ru(10-11)", "rev-vdW-DF2": 0.68, "r²SCAN+rVV10": 0.73, "optB88-vdW": 0.73, "RPBE": 0.71}], "agreement": {"margin": 0.05, "all methods but RPBE": {"on_each_member's_sign": {"agree": 2, "disagree": 0}, "on_each_pair's_order": {"agree": 0, "disagree": 0, "too_close_to_tell": 1}}, "all methods": {"on_each_member's_sign": {"agree": 2, "disagree": 0}, "on_each_pair's_order": {"agree": 0, "disagree": 0, "too_close_to_tell": 1}}, "r²SCAN+rVV10 against rev-vdW-DF2": {"on_each_member's_sign": {"agree": 2, "disagree": 0}, "on_each_pair's_order": {"agree": 0, "disagree": 0, "too_close_to_tell": 1}, "mean_difference": 0.045, "mean_absolute_difference_as_percent_of_the_mean_size": 6.6, "mean_absolute_difference_in_changes_between_members_as_percent_of_their_mean_size": null}, "optB88-vdW against rev-vdW-DF2": {"on_each_member's_sign": {"agree": 2, "disagree": 0}, "on_each_pair's_order": {"agree": 0, "disagree": 0, "too_close_to_tell": 1}, "mean_difference": 0.05, "mean_absolute_difference_as_percent_of_the_mean_size": 7.3, "mean_absolute_difference_in_changes_between_members_as_percent_of_their_mean_size": null}, "RPBE against rev-vdW-DF2": {"on_each_member's_sign": {"agree": 2, "disagree": 0}, "on_each_pair's_order": {"agree": 0, "disagree": 0, "too_close_to_tell": 1}, "mean_difference": 0.07, "mean_absolute_difference_as_percent_of_the_mean_size": 10.2, "mean_absolute_difference_in_changes_between_members_as_percent_of_their_mean_size": null}}}]}